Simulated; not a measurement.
{"material": "an amorphous solid of 12.0% As, 33.0% Ge, 55.0% Se by atoms", "nominal_atomic_percent": {"As": 12.0, "Ge": 33.0, "Se": 55.0}, "how_its_cells_were_made": "A learned potential (a NEP) cooled 6 melts of about 100 atoms (starting temperature 1200 K) at 0.7 K/ps, under 0.3 GPa, and another, PET-MAD, annealed them. VASP, in r²SCAN+rVV10 without spin, then relaxed each glass's atoms and volume at 0 K. The melts were cooled under a load, which was chosen to bring six trial glasses near their measured densities. So fast a quench leaves more disorder than a real glass has, and the composition may really crystallise or unmix.", "cell": "Number 1 of 6. One cell's values scatter about the glass's.", "atoms_in_the_cell": {"As": 12, "Ge": 33, "Se": 55}, "structure": {"method": "A learned potential's quench, last relaxed in r²SCAN+rVV10 by our DFT code.", "cubic_cell_side_angstrom": 14.124, "positions_angstrom": {"As": [[11.27, 2.7, 5.31], [10.42, 5.01, 5.65], [12.67, 2.16, 13.96], [10.08, 3.24, 1.74], [7.44, 9.56, 2.16], [8.14, 4.68, 1.82], [6.64, 6.56, 5.31], [3.67, 5.79, 13.0], [7.81, 7.09, 7.4], [10.32, 1.71, 7.35], [10.81, 0.22, 11.53], [13.2, 13.43, 4.07]], "Ge": [[1.19, 7.28, 10.61], [0.52, 13.8, 12.11], [13.77, 6.25, 5.69], [1.38, 4.29, 3.28], [8.32, 12.91, 7.3], [9.49, 6.54, 0.95], [4.96, 12.78, 12.04], [12.4, 7.28, 12.83], [1.17, 1.56, 1.89], [11.75, 2.57, 11.66], [5.23, 8.68, 3.05], [6.01, 11.66, 4.55], [0.58, 13.33, 6.07], [3.28, 6.85, 1.18], [2.69, 11.62, 3.86], [3.67, 7.69, 7.53], [4.16, 4.85, 10.4], [2.85, 8.93, 11.43], [5.59, 10.49, 8.66], [5.63, 4.3, 8.34], [12.08, 7.6, 8.41], [12.75, 9.71, 13.46], [4.59, 2.18, 13.73], [8.97, 10.45, 13.46], [8.47, 11.54, 10.08], [13.35, 10.01, 5.9], [10.45, 6.44, 11.63], [1.65, 10.6, 12.95], [9.42, 2.0, 3.8], [12.52, 1.31, 8.5], [4.65, 1.28, 10.01], [8.28, 4.96, 4.3], [7.92, 0.31, 1.13]], "Se": [[3.09, 2.72, 2.72], [6.1, 1.03, 11.94], [12.37, 13.9, 13.46], [2.89, 2.76, 10.49], [0.05, 11.51, 7.51], [0.85, 8.3, 5.52], [9.92, 4.12, 11.66], [4.62, 9.77, 5.21], [10.03, 7.61, 9.6], [7.44, 2.8, 4.85], [13.76, 11.19, 11.75], [0.17, 5.92, 12.27], [12.58, 11.12, 3.92], [3.59, 9.25, 1.42], [9.31, 1.85, 14.06], [3.15, 9.87, 9.27], [0.97, 2.06, 13.62], [8.15, 10.8, 4.07], [2.38, 12.79, 13.55], [4.79, 7.81, 12.23], [7.51, 12.47, 14.08], [13.37, 2.95, 10.02], [8.11, 13.83, 9.47], [4.85, 5.27, 6.21], [1.46, 4.73, 5.6], [5.94, 7.87, 8.75], [10.3, 11.14, 11.46], [7.93, 4.96, 8.43], [2.86, 13.42, 5.55], [5.83, 1.94, 8.07], [10.38, 13.65, 6.35], [11.35, 8.94, 6.59], [11.07, 10.55, 0.7], [9.11, 13.9, 3.15], [12.97, 5.51, 7.81], [12.1, 13.44, 9.73], [4.8, 12.34, 2.68], [3.87, 13.22, 9.78], [11.88, 6.25, 0.79], [2.34, 5.94, 8.95], [9.13, 8.01, 2.84], [5.58, 4.53, 13.64], [13.71, 8.77, 9.64], [0.58, 9.53, 0.69], [12.01, 5.97, 4.09], [0.42, 1.25, 7.25], [8.61, 10.62, 7.87], [6.5, 10.62, 11.03], [8.66, 7.33, 12.97], [5.01, 6.33, 2.75], [5.97, 1.55, 1.62], [13.62, 2.86, 2.92], [6.25, 13.36, 6.18], [1.06, 6.24, 2.0], [0.79, 13.33, 2.29]]}}, "density": {"method": "The volume that VASP's r²SCAN+rVV10 gave after the learned potential's quench.", "known_error": "It was about 4% under the measured density in 32 chalcogenide glasses and films.", "g_per_cm3": 4.5}, "thermal_conductivity": {"method": "Calculated by the harmonic theory of Allen and Feldman, in r²SCAN+rVV10 without spin, by our plane-wave PAW DFT code. That relaxed the cell's atoms again at its volume, to 0.003 eV/Å, and found its force constants by perturbation theory, at 300 eV and Γ. They were interpolated to 4×4×4 wavevectors, with the long-ranged forces of the Born charges. A mode's diffusivity sums its couplings to the others by the heat flux, and we gave that sum's delta function a Gaussian's standard deviation of 0.42 meV, which is four spacings of the lower half of the modes. The modes have Bose–Einstein statistics, and the structure is frozen at every temperature. Anharmonicity, the long free paths of sound waves, any electrons' heat and a film's interfaces are left out.", "known_error": "It usually reads low, and it failed its check on changes. For about 35 chalcogenide glasses and films at room temperature, it gave a median of about 0.75 of the measured value, and 0.6 to 1.15 for eight in ten. Most bulk selenides read about 0.7, as did Ge₂Sb₂Te₅, the best-measured film, while one laboratory's films and two Te-rich glasses mostly read high. It followed the changes among bulk Ge–Ga–Se glasses, but among like tellurides it did worse than assuming none. Other temperatures are unchecked, and many such glasses soften or crystallise below 600 K.", "at_300_k_w_per_m_k": 0.184, "along_x_y_and_z_at_300_k_w_per_m_k": [0.162, 0.201, 0.19], "by_temperature_w_per_m_k": {"100 K": 0.163, "150 K": 0.175, "200 K": 0.18, "250 K": 0.183, "300 K": 0.184, "400 K": 0.186, "500 K": 0.187, "600 K": 0.187}}, "dielectric_response": {"method": "Perturbation theory in r²SCAN+rVV10 by our DFT code, on one shifted k-point, with the ions' part from the harmonic modes at Γ. One soft mode can dominate that part in a cell.", "known_error": "These weren't checked against measurements, and defect levels in a quenched cell's gap can inflate them. In 99 chalcogenide cells the electronic constant was a median 6% above that of a method in VASP, and the static one 9%. In this cell, the program warned that the k-points may be too few for this response.", "electronic_dielectric_constant": 8.87, "static_dielectric_constant": 14.0, "mean_born_charges_e": {"As": 0.69, "Ge": 2.29, "Se": -1.53}}, "run_times": ["r²SCAN+rVV10 relaxation, perturbation theory with a field and Allen–Feldman sums in our DFT code (100 atoms): 1,147 s on 16 vCPUs (AMD EPYC)."]}